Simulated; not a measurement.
{"formula": "Ag3Zn2Ga2", "space_group": "C2/m", "property": "electric field gradients and quadrupole couplings", "method": {"name": "r²SCAN", "program": "dft", "known_error": "In our tests on 74 crystals, 83 quadrupole couplings of various elements lay typically 10% from the measured ones, and within 25% four times in five, though small ones can be far off."}, "notes": ["The gradients are for atoms at rest. Vzz is the tensor's principal value of largest size. A coupling is the size of eQVzz/h, for the isotope's tabulated quadrupole moment Q (Stone, IAEA, INDC(NDS)-0833, 2021). A site's number counts its element's sites in the structure's order."], "caution": "Some of these results are doubtful; see the notes after them.", "values": {"sites": {"Ag1": {"Vzz_1e21_V_per_m2": -1.69, "asymmetry": 0.43}, "Ag2": {"Vzz_1e21_V_per_m2": -2.39, "asymmetry": 0.29}, "Zn": {"Vzz_1e21_V_per_m2": -2.57, "asymmetry": 0.57, "isotope": "67Zn", "quadrupole_coupling_size_MHz": 7.57, "highest_NQR_line_MHz": 2.15}, "Ga": {"Vzz_1e21_V_per_m2": -5.53, "asymmetry": 0.64, "Vzz_axis": "towards a neighbouring Ag", "isotope": "69Ga", "quadrupole_coupling_size_MHz": 22.8, "highest_NQR_line_MHz": 12.2}}}, "structure": {"cell": {"a": 11.868, "b": 3.082, "c": 6.722, "beta": 112.17}, "sites": [["Ag", "2a", 0, 0, 0], ["Ag", "4i", 0.2778, 0, 0.847], ["Zn", "4i", 0.4317, 0, 0.2855], ["Ga", "4i", 0.1387, 0, 0.4269]], "relaxed_in": "r²SCAN", "starting_structure": "a calculated one from the Alexandria database"}, "ground_state": {"method": "r²SCAN", "program": "dft", "energy_above_hull_meV_per_atom": 51, "magnetic_order": "none"}, "notes_on_the_results": {"notes": ["By Löwdin's projections, Ga's p orbital along the axis of Vzz holds 1.01 electrons, and the two across it 0.81 each on average. These counts move charge from anions to cations, so they compare only between sites with like neighbours, and to about 0.03 electron. In our tests such counts followed large changes of a gradient, but not always those of about 10%.", "At Ag1, Ag2 and Zn, a coarser mesh of k-points may change the gradient by up to a quarter, or by 0.04 × 10²¹ V/m² where it is small."]}, "run_times": {"this_property": ["r²SCAN single point with electric field gradients, 2 runs (7 atoms): 20 s (1,800 k-points) and 40 s (3,600 k-points) on 16 vCPUs (AMD EPYC).", "r²SCAN single point (7 atoms, 864 k-points): 16 s on 16 vCPUs (AMD EPYC).", "Together these used 20 vCPU-minutes."]}}